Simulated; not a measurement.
{"formula": "La4Au2O", "space_group": "Cmce", "property": "orbital make-up of the electronic states", "method": {"name": "r²SCAN, with Löwdin's projections of the states", "program": "our DFT code", "known_error": "In our tests on 61 crystals, our DFT code and VASP agreed within 0.05 eV on a centre and 1 point on a share nine times in ten, but another choice of orbitals often changes a share by 10 to 60% of itself, and typically moves a centre by 0.1 eV, or by 0.3 for an early metal's d and 0.7 for a metal's p."}, "notes": ["Our DFT code projects the states on free atoms' orbitals, made orthogonal by Löwdin's method, and our own script averages over energy, so counts and shares are approximate.", "A shell's centre is the mean energy of the middle 80% of its filled states, over all its element's atoms, and its marks are the means around their 10% and 90% points. Its count includes its share of the bonds, so a formally empty shell has one too.", "What a shell has below the lowest energy that is counted, as in the 2s bands of N, O and F, is left out, so its count can be short.", "Energies are from the Fermi level, and states are counted down to −12 eV. A shell may have gaps between its marks, so its centre is a mean and needn't be a level. Weight in a distant band can pull a mark far out, and the centre too.", "Densities of states are of both spins, and are converged to about 5%, except beside narrow peaks and in dips. Those at the Fermi level are averaged over about 0.1 eV, so beside a steep edge they take in its tail.", "The rest of the states lies in shells that aren't named, such as most elements' outer s, or in no orbital, as between the atoms. Most metals' empty p shells aren't projected on, so their neighbours' counts and shares take in part of that weight.", "The d shell of La is wide enough to take in part of the neighbours' states, so its weight in the filled states and at the Fermi level can be too high.", "The f shell of La is empty in the free atom, so its count is mixed in from other states, and its weight in the filled states and at the Fermi level depends much on the projection.", "These states are calculated without spin–orbit coupling, which would split Au 5d."], "structure": {"cell": {"a": 7.085, "b": 15.109, "c": 7.124}, "sites": [["La", "8e", 0.25, 0.0167, 0.25], ["La", "8f", 0, 0.1824, 0.9504], ["Au", "8f", 0, 0.1268, 0.5236], ["O", "4a", 0, 0, 0]], "relaxed_in": "r²SCAN", "starting_structure": "a calculated one from the Alexandria database"}, "values": {"filled_shells": {"La 5d": {"electrons_per_atom": 2.1, "centre_eV": -1.95, "lower_mark_eV": -5.4, "upper_mark_eV": -0.2}, "La 4f": {"electrons_per_atom": 0.2, "centre_eV": -2.59, "lower_mark_eV": -5.3, "upper_mark_eV": -0.2}, "Au 5d": {"electrons_per_atom": 9.5, "centre_eV": -4.97, "lower_mark_eV": -5.3, "upper_mark_eV": -4.7}, "O 2p": {"electrons_per_atom": 4.7, "centre_eV": -5.15, "lower_mark_eV": -5.8, "upper_mark_eV": -4.3}}, "states_at_the_fermi_level_per_eV_per_atom": 0.86, "mean_states_per_eV_per_atom_in_ranges_from_the_fermi_level": {"−1.5 to 0 eV": 0.73, "−0.3 to 0 eV": 0.84, "0 to 0.3 eV": 0.7, "0 to 1.5 eV": 1.17}, "shares_at_the_fermi_level_percent": {"La 5d": 72, "La 4f": 7, "Au 5d": 3, "O 2p": 1, "the rest": 17}, "states_at_the_fermi_level_per_eV_per_atom_of_its_element": {"La 5d": 1.09, "La 4f": 0.11, "Au 5d": 0.098, "O 2p": 0.035}}, "ground_state": {"method": "r²SCAN", "program": "our DFT code", "energy_above_hull_meV_per_atom": 38, "magnetic_order": "none"}, "notes_on_the_results": {"notes": ["Within 1.5 eV of the Fermi level the density of states, per eV and atom and averaged over about 0.1 eV, is highest (2.91) at the upper end of that range. Within 1.5 eV of the Fermi level it is lowest (0.29) at the lower end of that range."]}, "run_times": {"this_property": ["Our DFT code, r²SCAN single point with density of states (14 atoms, 180 k-points, 900-point k-mesh for the density of states): 47 s on 16 vCPUs (AMD EPYC)."]}}